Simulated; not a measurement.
{"formula": "K2LiMnCl5", "space_group": "Cmc2_1", "property": "electric field gradients and quadrupole couplings", "method": {"name": "r²SCAN+U+rVV10 (U = 1.7 eV on Mn)", "program": "dft", "known_error": "In our tests on 74 crystals, none a known magnet or with a U, 83 quadrupole couplings lay typically 10% from the measured ones, but small ones can be far off, and in four salts with nearly degenerate d orbitals Fe's Mössbauer splittings were mostly 1.6 to 3 times too large."}, "notes": ["The gradients are for atoms at rest. Vzz is the tensor's principal value of largest size. A coupling is the size of eQVzz/h, for the isotope's tabulated quadrupole moment Q (Stone, IAEA, INDC(NDS)-0833, 2021). A site's number counts its element's sites in the structure's order.", "The gradients are those of the magnetic state, whose order, uneven filling of the orbitals or slight distortion can give a site a gradient or an asymmetry that the structure's symmetry forbids. Where it makes a site's atoms differ, the largest is given. An NQR line leaves out the hyperfine field of that order, which would split it.", "The remaining notes are on the crystal's structure and ground state.", "In our tests on five chlorides and bromides, the gap in r²SCAN with a U was up to 1.5 eV too narrow.", "r²SCAN+U+rVV10 can choose the wrong magnetic order, or give one to a crystal that really has none."], "caution": "Some of these results are doubtful; see the notes after them.", "structure": {"cell": {"a": 4.057, "b": 18.106, "c": 12.006}, "sites": [["K", "4a", 0, 0.1242, 0], ["K", "4a", 0, 0.1178, 0.3747], ["Li", "4a", 0, 0.2318, 0.669], ["Mn", "4a", 0, 0.4138, 0.2148], ["Cl", "4a", 0, 0.036, 0.634], ["Cl", "4a", 0, 0.3003, 0.326], ["Cl", "4a", 0, 0.3115, 0.0546], ["Cl", "4a", 0, 0.3553, 0.6846], ["Cl", "4a", 0, 0.4857, 0.3856]], "relaxed_in": "r²SCAN+U+rVV10 (U = 1.7 eV on Mn)", "starting_structure": "a calculated one from the Alexandria database"}, "values": {"sites": {"K1": {"Vzz_1e21_V_per_m2": 0.98, "asymmetry": 0.08, "isotope": "39K", "quadrupole_coupling_size_MHz": 1.43, "highest_NQR_line_MHz": 0.714}, "K2": {"Vzz_1e21_V_per_m2": 0.5, "asymmetry": 0.24, "isotope": "39K", "quadrupole_coupling_size_MHz": 0.725, "highest_NQR_line_MHz": 0.366}, "Li": {"Vzz_1e21_V_per_m2": 0.098, "asymmetry": 0.89, "isotope": "7Li", "quadrupole_coupling_size_MHz": 0.094, "highest_NQR_line_MHz": 0.053}, "Mn": {"Vzz_1e21_V_per_m2": -1.56, "asymmetry": 0.73, "isotope": "55Mn", "quadrupole_coupling_size_MHz": 12.5, "highest_NQR_line_MHz": 3.45}, "Cl1": {"Vzz_1e21_V_per_m2": -8.1, "asymmetry": 0.59, "Vzz_axis": "at 88° to its shortest bond (to Mn)", "isotope": "35Cl", "quadrupole_coupling_size_MHz": 16.0, "highest_NQR_line_MHz": 8.45}, "Cl2": {"Vzz_1e21_V_per_m2": -5.3, "asymmetry": 0.95, "Vzz_axis": "at 88° to its shortest bond (to Mn)", "isotope": "35Cl", "quadrupole_coupling_size_MHz": 10.5, "highest_NQR_line_MHz": 5.98}, "Cl3": {"Vzz_1e21_V_per_m2": -3.27, "asymmetry": 0.6, "Vzz_axis": "at 54° to its shortest bond (to Li)", "isotope": "35Cl", "quadrupole_coupling_size_MHz": 6.45, "highest_NQR_line_MHz": 3.42}, "Cl4": {"Vzz_1e21_V_per_m2": -1.42, "asymmetry": 0.65, "Vzz_axis": "along a", "isotope": "35Cl", "quadrupole_coupling_size_MHz": 2.8, "highest_NQR_line_MHz": 1.5}, "Cl5": {"Vzz_1e21_V_per_m2": 5.98, "asymmetry": 0.14, "Vzz_axis": "towards a neighbouring Mn", "isotope": "35Cl", "quadrupole_coupling_size_MHz": 11.8, "highest_NQR_line_MHz": 5.93}}}, "ground_state": {"method": "r²SCAN+U+rVV10", "program": "dft", "energy_above_hull_meV_per_atom": 45, "magnetic_order": "antiferromagnetic"}, "notes_on_the_results": {"notes": ["By Löwdin's projections, Cl1's p orbital along the axis of Vzz holds 1.95 electrons, and the two across it 1.85 each on average; Cl2's p orbital along the axis of Vzz holds 1.94 electrons, and the two across it 1.88 each on average; Cl5's p orbital along the axis of Vzz holds 1.85 electrons, and the two across it 1.94 each on average. These counts move charge from anions to cations, so they compare only between sites with like neighbours, and to about 0.03 electron. In our tests an imbalance of under 0.2 electron followed the gradient poorly.", "Where the asymmetry is near 1, Vzz's sign and axis say little."]}, "run_times": {"this_property": ["r²SCAN+U+rVV10 single point with electric field gradients (36 atoms, 40 k-points, spin-polarised): 77 s on 16 vCPUs (Intel Xeon).", "r²SCAN+U+rVV10 single point (36 atoms, 40 k-points, spin-polarised): 2.2 min on 16 vCPUs (Intel Xeon).", "Together these used 55 vCPU-minutes."]}}